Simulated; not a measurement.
{"formula": "Pd3AgZn12", "space_group": "P4/mmm", "property": "plasma frequency and Fermi velocity", "method": {"name": "r²SCAN", "program": "The DFT code and BoltzTraP2 26.3.1", "known_error": "In our tests on 28 metals, its plasma frequencies missed the measured ones by 13% in the median and were mostly too high, most of all in the magnets Fe and FeSn, at 1.7 and 2.6 times the measured."}, "notes": ["BoltzTraP2 interpolated the bands from 4075 irreducible k-points. The sums over the Fermi surface are at 300 K, without spin–orbit coupling. The plasma frequency is Drude's, unscreened. All electrons are taken to have one mean free path λ, which isn't calculated. Correlations that make electrons heavier are left out."], "values": {"plasma_frequency_eV": 8.17, "rms_fermi_velocity_1e5_m_per_s": 11.8, "resistivity_times_mean_free_path_1e-16_ohm_m2": 9.0, "lowest_plasma_frequency_eV": 8.0, "highest_plasma_frequency_eV": 8.25, "resistivity_times_mean_free_path_along_best_axis_1e-16_ohm_m2": 8.79, "resistivity_times_mean_free_path_along_worst_axis_1e-16_ohm_m2": 9.44}, "structure": {"cell": {"a": 3.832, "c": 15.348}, "sites": [["Pd", "1a", 0, 0, 0], ["Pd", "2g", 0, 0, 0.2474], ["Ag", "1b", 0, 0, 0.5], ["Zn", "1c", 0.5, 0.5, 0], ["Zn", "1d", 0.5, 0.5, 0.5], ["Zn", "2h", 0.5, 0.5, 0.2462], ["Zn", "4i", 0, 0.5, 0.1233], ["Zn", "4i", 0, 0.5, 0.37]], "relaxed_in": "r²SCAN", "starting_structure": "a calculated one from the Alexandria database"}, "ground_state": {"method": "r²SCAN", "program": "dft", "energy_above_hull_meV_per_atom": 30, "magnetic_order": "none"}, "notes_on_the_results": {"notes": ["The plasma frequency is 8.25 eV in the ab plane and 8.00 along c, with a root mean square of 8.17. On their own k-mesh, these sums have 0.26 states per eV and atom at the Fermi level.", "The resistivity times λ is 8.79 × 10⁻¹⁶ Ω m² in the ab plane and 9.44 along c, with a harmonic mean of 9.00."]}, "run_times": {"this_property": ["r²SCAN single point with band energies, 15 runs (16 atoms, 200 k-points): from 13 s (bands at 45 k-points) to 99 s (bands at 598 k-points) on 16 vCPUs, summing to 11 min.", "BoltzTraP2, band interpolation and Boltzmann transport, 5 runs (16 atoms, 9 bands): from 13 s (45 irreducible k-points) to 30 s (1,539 irreducible k-points) on 4 vCPUs (AMD EPYC), summing to 93 s.", "BoltzTraP2, band interpolation and Boltzmann transport (16 atoms, 9 bands, 4,075 irreducible k-points): 2.5 min on 32 vCPUs (AMD EPYC).", "Together these used 4.3 vCPU-hours."]}}